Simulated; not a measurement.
{"formula": "CsHSO4", "space_group": "P2_1/m", "property": "elastic stiffness", "method": {"name": "r²SCAN, from the stresses under strains of about 1% with the atoms relaxed, at 0 K", "program": "dft", "known_error": "In our tests of r²SCAN on semiconductors and insulators without moments, the bulk modulus was typically 6% from the measured one (167 crystals), and the shear modulus 4%, mostly too high (57)."}, "notes": ["The constants are the independent ones, in Voigt's notation, with x along a and y in the plane of a and b.", "The first three moduli are a polycrystal's, as Hill's means of Reuss's and Voigt's bounds, and they give the sound speeds and the Debye temperature. The hydrostatic bulk modulus is a single crystal's, in the limit of zero pressure. The minimum conductivity is Cahill's estimate of what vibrations alone would carry in the same solid fully disordered, at high temperature, and isn't the crystal's.", "An elastically stable crystal can still have unstable vibrations.", "The remaining notes are on the crystal's structure and ground state.", "A real form can lie above another if it is made at high pressure or temperature. DFT can also misrank two forms, as r²SCAN puts rutile above anatase, and hcp Co above bcc.", "The gap in r²SCAN is typically 20 to 30% too narrow, by our tests."], "caution": "Some of these results are doubtful; see the notes after them.", "structure": {"cell": {"a": 5.513, "b": 5.812, "c": 7.211, "beta": 101.35}, "sites": [["Cs", "2e", 0.4881, 0.25, 0.286], ["H", "2a", 0, 0, 0], ["S", "2e", 0.0462, 0.25, 0.7615], ["O", "2e", 0.183, 0.25, 0.61], ["O", "2e", 0.7781, 0.25, 0.7048], ["O", "4f", 0.1269, 0.0406, 0.8862]], "relaxed_in": "r²SCAN", "starting_structure": "a calculated one from the Materials Project"}, "values": {"bulk_modulus_GPa": 18.9, "shear_modulus_GPa": 7.7, "young_modulus_GPa": 20.4, "poisson_ratio": 0.32, "elastically_stable": true, "elastic_constants_GPa": {"C11": 28.0, "C12": 16.8, "C13": 10.8, "C22": 29.3, "C23": 15.8, "C33": 28.9, "C44": 11.0, "C55": 12.9, "C66": 7.2, "C15": -3.9, "C25": -3.4, "C35": -0.4, "C46": -5.7}, "density_g_per_cm3": 3.37, "hydrostatic_bulk_modulus_GPa": 18.5, "bulk_modulus_bounds_GPa": [18.5, 19.2], "shear_modulus_bounds_GPa": [6.4, 9.1], "universal_anisotropy_index": 2.1, "bulk_over_shear_modulus": 2.43, "young_moduli_along_x_y_z_GPa": [17.9, 15.5, 20.0], "linear_compressibilities_along_x_y_z_per_TPa": [22.5, 11.7, 20.0], "longitudinal_sound_speed_km_per_s": 2.94, "transverse_sound_speed_km_per_s": 1.52, "mean_sound_speed_km_per_s": 1.7, "debye_temperature_K": 200, "minimum_lattice_thermal_conductivity_W_per_m_K": 0.52}, "measured": ["Measured on CsHSO4 (P21/c): density 3.352 g/cm³ (289 K)."], "ground_state": {"method": "r²SCAN", "program": "dft", "energy_above_hull_meV_per_atom": 11, "magnetic_order": "none"}, "notes_on_the_results": {"notes": ["The crystal is so anisotropic that its polycrystal's shear modulus, and what follows from that, is only a rough guide.", "The remaining notes are on the crystal's structure and ground state.", "The crystal lies 11 meV per atom above another structure of this formula, one from the Materials Project in space group P2_1/c."]}, "run_times": {"this_property": ["r²SCAN relaxation in a fixed cell for the elastic constants, 9 runs (14 atoms, 90 k-points): from 5 s (2 steps) to 48 s (7 steps) on 16 vCPUs, summing to 2.8 min."]}}